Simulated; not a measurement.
{"formula": "Pd5PtAl6", "space_group": "Immm", "property": "plasma frequency and Fermi velocity", "method": {"name": "r²SCAN", "program": "The DFT code and BoltzTraP2 26.3.1", "known_error": "In our tests on 28 metals, its plasma frequencies missed the measured ones by 13% in the median and were mostly too high, most of all in the magnets Fe and FeSn, at 1.7 and 2.6 times the measured."}, "notes": ["BoltzTraP2 interpolated the bands from 4063 irreducible k-points. The sums over the Fermi surface are at 300 K, without spin–orbit coupling. The plasma frequency is Drude's, unscreened. All electrons are taken to have one mean free path λ, which isn't calculated. Correlations that make electrons heavier are left out."], "structure": {"cell": {"a": 4.312, "b": 6.125, "c": 12.935}, "sites": [["Pd", "2a", 0, 0, 0], ["Pd", "4i", 0, 0, 0.3313], ["Pd", "4j", 0.5, 0, 0.1652], ["Pt", "2d", 0.5, 0, 0.5], ["Al", "4h", 0, 0.2486, 0.5], ["Al", "8l", 0, 0.2506, 0.1666]], "relaxed_in": "r²SCAN", "starting_structure": "a calculated one from the Alexandria database"}, "values": {"plasma_frequency_eV": 7.19, "rms_fermi_velocity_1e5_m_per_s": 9.83, "resistivity_times_mean_free_path_1e-16_ohm_m2": 9.71, "lowest_plasma_frequency_eV": 6.92, "highest_plasma_frequency_eV": 7.48, "resistivity_times_mean_free_path_along_best_axis_1e-16_ohm_m2": 9.07, "resistivity_times_mean_free_path_along_worst_axis_1e-16_ohm_m2": 10.5}, "ground_state": {"method": "r²SCAN", "program": "dft", "energy_above_hull_meV_per_atom": 46, "magnetic_order": "none"}, "notes_on_the_results": {"notes": ["The plasma frequency is 7.48 eV along b, 7.15 along a and 6.92 along c, with a root mean square of 7.19. On their own k-mesh, these sums have 0.29 states per eV and atom at the Fermi level.", "The resistivity times λ is 9.07 × 10⁻¹⁶ Ω m² along b, 9.70 along a and 10.5 along c, with a harmonic mean of 9.71."]}, "run_times": {"this_property": ["r²SCAN single point with band energies, 13 runs (12 atoms, 243 k-points): from 7 s (bands at 93 k-points) to 19 s (bands at 1,015 k-points) on 16 vCPUs (AMD EPYC), summing to 3.0 min.", "BoltzTraP2, band interpolation and Boltzmann transport, 4 runs (12 atoms, 7 bands): from 10 s (192 irreducible k-points) to 19 s (1,331 irreducible k-points) on 4 vCPUs (AMD EPYC), summing to 54 s.", "BoltzTraP2, band interpolation and Boltzmann transport (12 atoms, 7 bands, 4,063 irreducible k-points): 51 s on 32 vCPUs (AMD EPYC).", "Together these used 78 vCPU-minutes."]}}